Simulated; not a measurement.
{"formula": "Hf3CuAu2Al3", "space_group": "P-62m", "property": "Bader charges", "method": {"name": "r²SCAN, with Bader's analysis of the density", "program": "our DFT code", "known_error": "In our tests on over 100 crystals, our DFT code's and VASP's mean charges of an element differed by 0.01 e in the median, and by about 0.3 e at most, in perchlorates, where our DFT code's match a calculation with all the electrons."}, "notes": ["A Bader charge is not an oxidation state: in a salt it's usually smaller, and in an alloy it also counts how the atoms share the space.", "Our own script averages the atoms' charges, and gives any maximum of the density on a bond between two like atoms of a non-metal or metalloid to those atoms.", "Electrons between the atoms, as in an electride, count as an atom's unless the density has a maximum there.", "The values leave out spin–orbit coupling."], "values": {"mean_charges_e": {"Hf": 1.68, "Cu": -2.58, "Au": -3.01, "Al": 1.19}, "mean_basin_volumes_Å3": {"Hf": 14.5, "Cu": 24.0, "Au": 29.7, "Al": 10.2}}, "structure": {"cell": {"a": 6.735, "c": 4.012}, "sites": [["Hf", "3f", 0.4088, 0, 0], ["Cu", "1a", 0, 0, 0], ["Au", "2d", "1/3", "2/3", 0.5], ["Al", "3g", 0.7606, 0, 0.5]], "relaxed_in": "r²SCAN", "starting_structure": "a calculated one from the Open Quantum Materials Database"}, "ground_state": {"method": "r²SCAN", "program": "our DFT code", "energy_above_hull_meV_per_atom": 12, "magnetic_order": "none"}, "run_times": {"this_property": ["Our DFT code, r²SCAN single point with Bader charges (9 atoms, 768 k-points): 45 s on 4 vCPUs (AMD EPYC)."]}}